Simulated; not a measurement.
{"formula": "CaMn3(CO3)4", "space_group": "R32", "property": "effective masses", "method": {"name": "r²SCAN+U without spin–orbit coupling or phonons, as the bare bands' conductivity masses, averaged over each edge's carriers at 300 K", "program": "The DFT code and BoltzTraP2 26.3.1"}, "notes": ["A carrier's mass is the harmonic mean over directions.", "The distance to the next band is the least at one k-point, among the states within 0.1 eV of the edge.", "The masses are averaged over magnetic domains.", "The moments are held in their order, which a real crystal may have lost at 300 K. Another order, even of nearly the same energy, can halve or double a heavy mass.", "These masses can depend strongly on the U, and with the same U two codes differed by a quarter in one of our tests. Real carriers in such a crystal may hop as small polarons, which are left out.", "The remaining notes are on the crystal's structure and ground state.", "In our tests on oxides of divalent Mn or Ni, the gap in r²SCAN with a U was mostly too narrow, by up to 1.8 eV.", "r²SCAN+U can choose the wrong magnetic order, or give one to a crystal that really has none."], "caution": "Some of these results are doubtful; see the notes after them.", "values": {"electron_mass_mₑ": 1.6, "electron_masses_by_direction_mₑ": {"in the ab plane": 1.4, "along c": 2.5}, "electron_density_of_states_mass_mₑ": 2.5, "effective_density_of_conduction_states_at_300_K_per_cm3": 9.7e+19, "distance_to_the_next_conduction_band_of_its_spin_eV": 0.06, "hole_mass_mₑ": 8.0, "hole_masses_by_direction_mₑ": {"in the ab plane": 10, "along c": 5.6}, "hole_density_of_states_mass_mₑ": 9.1, "effective_density_of_valence_states_at_300_K_per_cm3": 6.9e+20, "distance_to_the_next_valence_band_of_its_spin_eV": 0.01}, "structure": {"cell": {"a": 9.734, "c": 8.09}, "sites": [["Ca", "3a", 0, 0, 0], ["Mn", "9d", 0.534, 0, 0], ["C", "3b", 0, 0, 0.5], ["C", "9e", 0.4629, 0, 0.5], ["O", "9e", 0.5949, 0, 0.5], ["O", "9e", 0.868, 0, 0.5], ["O", "18f", -0.0008, 0.2003, 0.8244]], "relaxed_in": "r²SCAN+U (U = 1.7 eV on Mn)", "starting_structure": "a calculated one from the Alexandria database"}, "ground_state": {"method": "r²SCAN+U", "program": "dft", "energy_above_hull_meV_per_atom": 15, "magnetic_order": "antiferromagnetic"}, "notes_on_the_results": {"notes": ["The magnetic cell is twice as large as the crystal's primitive cell. That folds the bands, so the next band can be the same one, brought from another wavevector."], "on_the_method": {"known_error": "We have no test on magnets or on bands as narrow as its holes', whose masses depend strongly on the functional and the U, and whose real carriers often hop as small polarons."}}, "run_times": {"this_property": ["r²SCAN+U single point with band energies, 5 runs (40 atoms, 88 k-points, spin-polarised): from 85 s (bands at 42 k-points) to 6.3 min (bands at 320 k-points) on 16 vCPUs (AMD EPYC), summing to 25 min.", "BoltzTraP2, band interpolation and Boltzmann transport (40 atoms, 18 bands, 544 irreducible k-points): 10 s on 4 vCPUs (AMD EPYC).", "Together these used 6.6 vCPU-hours."]}}